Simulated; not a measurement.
{"formula": "InI", "space_group": "Cmcm", "property": "an insulator's optical gap, which is its quasiparticle gap less the exciton's binding", "method": {"name": "G₀W₀ with the Wannier–Mott model, starting from the crystal as relaxed in r²SCAN+rVV10", "program": "dft", "as_run": ["Optical gap by G₀W₀, with the Wannier–Mott model in place of the Bethe–Salpeter equation, in the DFT code, from r²SCAN's states on its structure from r²SCAN+rVV10. Spin–orbit coupling, phonons and the ions' screening are left out."], "by_quantity": ["optical gap: G₀W₀ and the Wannier–Mott model, for the lowest exciton, which may be dark or indirect; estimated for the indirect exciton, with the direct one at 2.05 eV, and with the binding by the Wannier–Mott model"], "in_general": "The lowest singlet exciton's binding energy is taken off G₀W₀'s gap from r²SCAN, which copper can make 1 eV too low. Spin–orbit coupling, phonons and the ions' screening are left out. The result missed 45 measured optical gaps above 3 eV by 0.4 eV on average, against HSE06's 0.8. It was 0.3 eV too high in d⁰ and f⁰ oxides under 5 eV, probably partly because our basis is incomplete, and averaged 0.3 too low above 5 eV. The DFT code calculates the quasiparticle levels and solves the equation. Our own scripts extrapolate both in k-points and basis, subtract the binding from the gap, and use the Wannier–Mott formula for an exciton that is too wide.", "caveats": ["No parameter was fitted to measurement, but r²SCAN is G₀W₀'s usual start here because it came nearest to measured gaps in tests, which may have included this crystal."]}, "notes": ["Optical gap by G₀W₀, with the Wannier–Mott model in place of the Bethe–Salpeter equation, in the DFT code, from r²SCAN's states on its structure from r²SCAN+rVV10. Spin–orbit coupling, phonons and the ions' screening are left out."], "structure": {"cell": {"a": 4.831, "b": 12.653, "c": 4.711}, "sites": [["In", "4c", 0, 0.0995, 0.25], ["I", "4c", 0, 0.353, 0.25]], "relaxed_in": "r²SCAN+rVV10", "starting_structure": "a measured one from the Crystallography Open Database"}, "values": {"optical_gap_by_G₀W₀_and_the_Wannier–Mott_model_in_eV": "1.9 (estimated for the indirect exciton, with the direct one at 2.05 eV, and with the binding by the Wannier–Mott model)", "energy_of_the_lowest_direct_exciton_by_G₀W₀_and_the_Wannier–Mott_model_in_eV": 2.05, "excess_of_the_least_direct_gap_over_the_band_gap_by_G₀W₀_before_the_exciton_in_eV": 0.16, "binding_energy_of_the_exciton_that_the_optical_gap_counts_in_eV": "0.02 (by the Wannier–Mott model)", "band_gap_by_G₀W₀_before_the_exciton_in_eV": 1.92, "is_found_to_have_a_dark_or_weak_lowest_exciton_with_no_bright_line_within_0.4_eV_(counted_as_no_if_its_brightness_isn't_calculated)": false}, "notes_on_the_results": {"notes": ["Band gap by G₀W₀: 1.92 eV, indirect, from a point near k = (0.42, 1, 0) to a point near k = (0, 1, 0.32). The least direct gap is 2.07 eV, at a point near k = (0, 1, 0.31). Here k is in the reciprocal axes of the conventional cell.", "The bands' curvature at r²SCAN's least direct gap suggests an exciton with a radius of 39 Å, too wide for the equation's k-meshes, so the equation wasn't tried. The Wannier–Mott model stands in, with r²SCAN's masses and an electronic permittivity of 9.10 by perturbation theory. It gives a binding energy of 0.02 eV. The exciton's brightness isn't calculated.", "Optical gap: 1.90 eV, with a numerical error of about 0.07 eV. That is an estimate of the indirect exciton's energy. Only the direct exciton is calculated, which lies at 2.05 eV, and the indirect one is taken to be bound as strongly. Light makes an indirect exciton only with a phonon, so absorption begins weakly.", "Spin–orbit coupling narrows r²SCAN's gap by 0.04 eV, which isn't included."], "on_the_method": {"caveats": ["The bands' curvature at r²SCAN's least direct gap suggests an exciton with a radius of 39 Å, too wide for the equation's k-meshes, so the equation wasn't tried. The Wannier–Mott model stands in, with r²SCAN's masses and an electronic permittivity of 9.10 by perturbation theory. It gives a binding energy of 0.02 eV.", "Optical gap: 1.90 eV, with a numerical error of about 0.07 eV. That is an estimate of the indirect exciton's energy."], "uncertainty_of_the_calculation": {"optical gap": "0.07 eV"}}}, "run_times": {"this_calculation": ["G₀W₀@r²SCAN quasiparticle energies with their ground state, 5 runs (4 atoms): from 16 s (2×2×2 k-mesh, 357 bands, 100 eV screening cutoff) to 6.4 min (2×2×2 k-mesh, 1,409 bands, 260 eV screening cutoff) on 4 vCPUs, summing to 13 min.", "G₀W₀@r²SCAN quasiparticle energies with their ground state (4 atoms, 162 k-points, 357 bands, 100 eV screening cutoff): 14 min on 16 vCPUs (Intel Xeon).", "r²SCAN+rVV10 single point with band energies (4 atoms, 75 k-points, bands at 52 k-points): 6 s on 4 vCPUs (Intel Xeon 6975P-C).", "r²SCAN single point, 2 runs (4 atoms): 2 s (75 k-points) and 6 s (256 k-points) on 4 vCPUs.", "r²SCAN single point with band energies, 6 runs (4 atoms): from 2 s (75 k-points, bands at 4 k-points) to 11 s (256 k-points, bands at 53 k-points) on 4 vCPUs, summing to 46 s.", "r²SCAN DFPT permittivity and Born charges with their ground state (4 atoms, 336 k-points, 672-point k-mesh for the field's response in a reduced basis, 1,568-point k-mesh for the sum of the electric susceptibility): 4.8 min on 16 vCPUs (Intel Xeon).", "r²SCAN+SOC single point with band energies (4 atoms, 75 k-points, with a search for the band edges over many further k-points): 2.1 min on 4 vCPUs (Intel Xeon 6975P-C).", "Together these used 6.1 vCPU-hours."]}}